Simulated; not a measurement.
{"material": "amorphous Sb₃₅Ge₇Te₅₈", "nominal_atomic_percent": {"Ge": 7.0, "Sb": 35.0, "Te": 58.0}, "how_its_cells_were_made": "A learned potential (a NEP) cooled 6 melts of about 100 atoms (starting temperature 1200 K) at 0.7 to 6.3 K/ps, under 0.3 GPa, and another, PET-MAD, annealed them. VASP, in r²SCAN+rVV10 without spin, then relaxed each glass's atoms and volume at 0 K. The melts were cooled under a load, which was chosen to bring six trial glasses near their measured densities. So fast a quench leaves more disorder than a real glass has, and the composition may really crystallise or unmix.", "remarks": ["Some of these results are doubtful; see the notes after them."], "cell": "Number 3 of 5. One cell's values scatter about the glass's.", "atoms_in_the_cell": {"Ge": 7, "Sb": 36, "Te": 59}, "structure": {"method": "A learned potential's quench, last relaxed in r²SCAN+rVV10 by our DFT code.", "cubic_cell_side_angstrom": 15.245, "positions_angstrom": {"Ge": [[2.16, 4.23, 13.49], [3.87, 5.36, 10.23], [1.21, 7.59, 14.59], [12.69, 2.46, 7.47], [9.05, 4.08, 6.3], [0.1, 3.06, 10.31], [1.16, 15.09, 7.99]], "Sb": [[7.2, 11.74, 14.96], [11.82, 11.65, 14.3], [0.79, 3.64, 2.05], [9.57, 14.28, 6.54], [9.29, 9.28, 9.86], [7.06, 10.97, 5.72], [7.5, 3.19, 10.62], [14.97, 10.91, 10.38], [9.34, 7.23, 7.8], [6.73, 3.07, 3.56], [5.24, 9.54, 14.83], [3.1, 12.83, 13.57], [14.22, 14.79, 1.42], [14.15, 14.59, 11.81], [12.67, 5.66, 4.83], [9.48, 5.32, 1.99], [11.14, 11.25, 8.67], [4.35, 12.86, 9.22], [13.17, 12.5, 4.66], [13.43, 2.4, 14.11], [11.11, 5.83, 9.7], [1.21, 3.99, 6.29], [11.19, 8.92, 1.82], [3.9, 7.11, 3.34], [2.76, 0.53, 3.68], [1.8, 11.18, 6.52], [4.89, 8.65, 8.2], [7.09, 14.17, 12.05], [11.93, 8.33, 5.78], [7.57, 1.54, 15.0], [3.69, 1.18, 11.27], [8.63, 14.27, 2.89], [5.29, 4.78, 6.94], [1.05, 10.97, 0.8], [3.58, 4.72, 1.63], [11.25, 5.68, 13.61]], "Te": [[9.25, 7.48, 0.08], [6.16, 0.44, 2.32], [0.19, 5.77, 4.26], [0.34, 8.36, 6.95], [14.96, 13.21, 14.4], [13.73, 0.61, 9.0], [10.27, 11.63, 5.81], [1.66, 10.26, 13.3], [11.71, 8.08, 11.48], [1.34, 5.48, 11.27], [11.95, 0.03, 13.37], [0.47, 13.25, 3.26], [8.05, 11.52, 2.44], [6.81, 13.82, 5.95], [10.44, 3.4, 0.03], [6.66, 8.0, 12.74], [9.93, 2.63, 4.13], [8.91, 1.4, 12.27], [12.43, 6.36, 2.05], [2.49, 6.68, 7.54], [6.9, 2.46, 6.79], [13.65, 9.76, 4.01], [9.58, 8.1, 4.27], [5.22, 3.81, 12.18], [3.59, 6.39, 14.45], [10.28, 2.79, 8.36], [6.64, 4.41, 1.05], [14.67, 12.3, 7.92], [14.1, 4.69, 7.86], [3.35, 13.72, 6.6], [2.08, 13.94, 10.6], [3.84, 3.2, 4.29], [1.96, 1.07, 1.03], [4.31, 7.94, 11.21], [1.43, 8.31, 1.92], [4.42, 9.92, 5.4], [5.97, 0.26, 9.75], [12.42, 11.87, 11.45], [12.55, 1.75, 4.92], [13.98, 8.39, 9.4], [12.69, 3.78, 11.79], [5.25, 0.05, 13.88], [0.48, 1.22, 5.37], [6.92, 6.16, 8.87], [3.66, 12.15, 1.08], [5.23, 11.7, 12.04], [6.99, 10.75, 8.61], [11.9, 13.15, 2.22], [6.45, 6.07, 4.75], [9.75, 13.63, 9.3], [0.66, 1.53, 12.73], [6.09, 8.26, 1.96], [9.06, 5.55, 11.66], [15.17, 5.0, 14.95], [2.49, 2.27, 8.85], [9.37, 14.61, 0.18], [9.27, 10.53, 13.42], [2.71, 10.39, 9.09], [13.2, 9.28, 14.82]]}}, "density": {"method": "The volume that VASP's r²SCAN+rVV10 gave after the learned potential's quench.", "known_error": "It was about 4% under the measured density in 32 chalcogenide glasses and films.", "g_per_cm3": 5.82}, "thermal_conductivity": {"method": "Calculated by the harmonic theory of Allen and Feldman, in r²SCAN+rVV10 without spin, by our plane-wave PAW DFT code. That relaxed the cell's atoms again at its volume, to 0.003 eV/Å, and found its force constants by perturbation theory, at 300 eV and Γ. They were interpolated to 4×4×4 wavevectors, with the long-ranged forces of the Born charges. A mode's diffusivity sums its couplings to the others by the heat flux, and we gave that sum's delta function a Gaussian's standard deviation of 0.27 meV, which is four spacings of the lower half of the modes. The modes have Bose–Einstein statistics, and the structure is frozen at every temperature. Anharmonicity, the long free paths of sound waves, any electrons' heat and a film's interfaces are left out.", "known_error": "It usually reads low, and it failed its check on changes. For about 35 chalcogenide glasses and films at room temperature, it gave a median of about 0.75 of the measured value, and 0.6 to 1.15 for eight in ten. Most bulk selenides read about 0.7, as did Ge₂Sb₂Te₅, the best-measured film, while one laboratory's films and two Te-rich glasses mostly read high. It followed the changes among bulk Ge–Ga–Se glasses, but among like tellurides it did worse than assuming none. Other temperatures are unchecked, and many such glasses soften or crystallise below 600 K.", "cautions": ["Some of these results are doubtful; see the notes after them."], "at_300_k_w_per_m_k": 0.183, "along_x_y_and_z_at_300_k_w_per_m_k": [0.206, 0.177, 0.168], "by_temperature_w_per_m_k": {"100 K": 0.17, "150 K": 0.178, "200 K": 0.181, "250 K": 0.182, "300 K": 0.183, "400 K": 0.184, "500 K": 0.184, "600 K": 0.185}, "notes_on_the_results": {"cautions": ["In this cell, some interpolated modes away from Γ are imaginary, and are left out."]}}, "dielectric_response": {"method": "Perturbation theory in r²SCAN+rVV10 by our DFT code, on one shifted k-point, with the ions' part from the harmonic modes at Γ. One soft mode can dominate that part in a cell.", "known_error": "These weren't checked against measurements, and defect levels in a quenched cell's gap can inflate them. In 99 chalcogenide cells the electronic constant was a median 6% above that of a method in VASP, and the static one 9%. In this cell, the program warned that the k-points may be too few for this response.", "electronic_dielectric_constant": 23.3, "static_dielectric_constant": 64.4, "mean_born_charges_e": {"Ge": 2.65, "Sb": 3.57, "Te": -2.49}}, "notes_on_the_results": {"remarks": ["3 of the 6 melts showed Bragg peaks at first, and ended amorphous only when cooled again, faster.", "1 of the 6 melts ended with crystallites or stacked layers, and is left out."]}, "run_times": ["r²SCAN+rVV10 relaxation, perturbation theory with a field and Allen–Feldman sums in our DFT code (102 atoms): 3,476 s on 16 vCPUs (AMD EPYC)."]}